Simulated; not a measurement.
{"material": "Cd on InAlAs₂(110)", "family": "semiconductors under one contact", "design": {"semiconductor": "InAlAs2", "face": "(110)", "contact": "Cd"}, "name": "Cd on InAlAs₂(110)", "semiconductor": "InAlAs2", "semiconductor_face": "(110)", "contact": "Cd", "contact_structure": "hcp", "contact_space_group": "P6_3/mmc", "spin": "none, so any magnetic order is left out", "terminating_element": null, "segregated_element": null, "method": "Periodic cells of alternating semiconductor and contact, each with two interfaces and its own orientation of the contact, which takes the strain. The learned potential PET-MAD chose each cell's endings and arrangement. Our DFT code then relaxed all but the semiconductor's middle in r²SCAN (PAW, 480 eV). A barrier joins r²SCAN's Fermi level to the bulk's HSE06 band edges through the electrostatic potential in that middle, with spin–orbit coupling in the valence edge. It and the interface energy are means of the cell's two interfaces. The interface energy is against the bulk semiconductor and the strained contact, whose strain energy is the learned potential's, at the chemical potentials given, which are in the middle of any range that is left free, and against the pure element for any added atoms. That with no reservoir has each cell at the potentials that favour it least, of those that the two crystals allow with the difference between the two mixed elements held as given. A relaxation has settled once its forces are under 0.12 eV/Å and the next step promises under 0.03 eV, or once they are under 0.35 eV/Å and two steps have gained under 0.03 eV.", "check_against_measurements": {"summary": "The calculated electron barriers were compared with 84 published values, for cleanly laid metals and a few silicides on 16 semiconductors, and their difference between two semiconductors under one contact was 0.42 eV off (root mean square), or 0.38 eV without two partly finished cases. Diamond, SiC, GaN and ZnO were then set aside, as their barriers had been 0.6 to 1.2 eV off in separate checks of changing the contact, and on the other eleven it was 0.30 eV off, against 0.58 eV for predicting none, with barriers that were 0.16 eV too low on average, and nearly 0.4 eV on ZnS, ZnTe and CdTe. The difference between two contacts on one III–V crystal was worse than predicting none, and so was that between two nitrides or other such compounds on Si or Ge. On Ge, counting a later comparison, six of the seven contacts that were calculated under 0.35 eV measure 0.49 to 0.60. The ordered alloys, InAs, GaSb, AlSb, AlP, BP, BAs, BeTe, CdSe, the polar faces of CdS, compound contacts on any of these but Si and Ge, hole barriers, interface energies and the effect of changing the face are unchecked.", "properties": {"electron barrier": {"bar": "missed, with an error in a change of 0.42 eV, against a bar of 0.40 and 1.50 for predicting no change, once two partly finished cases are counted", "least_change_taken_as_resolved": "0.45 eV"}}, "failed": {"a barrier's change between two contacts on one III–V crystal": "an error in a change of 0.22 eV, against a bar of 0.40 and 0.17 for predicting no change", "a barrier's change between two nitrides or other such compounds on Si or Ge": "an error in a change of 0.36 eV, against a bar of 0.40 and 0.26 for predicting no change"}}, "notes": ["arsenic's chemical potential is against its layers as r²SCAN relaxed them, which lie much further apart than in grey arsenic", "every interface is clean and at 0 K; the search lets the outer 3 to 4 Å of each crystal mix, which for a reactive metal can take up most or all of the contact, as that may be only 11 Å thick", "the search is short and can miss the lowest arrangement, and the barriers have no image lowering or band bending", "the k-mesh is shifted to leave out the zone's centre, so states at a band's very edge aren't sampled; a negative barrier means that the Fermi level lies in the band, and its size is rough", "VASP supplied the band edges' small steps from the k-mesh to the true extrema, and the spin–orbit shift", "the two mixed elements' chemical potentials differ as the energies of formation of InAs and AlAs do, or as nearly as the contact allows", "InAlAs₂ is an ordered crystal, which stands for the alloy with equal parts"], "caution": "Some of these results are doubtful; see the notes after them.", "electron_barrier_eV": 0.74, "hole_barrier_eV": 0.62, "hse06_band_gap_eV": 1.36, "interface_energy_J_per_m2": 0.46, "interface_energy_with_no_reservoir_J_per_m2": 0.55, "values_are": "means over the cells", "cells_without_a_result": 0, "barrier_standard_error_eV": 0.08, "barrier_standard_error_is": "from the 0.14 eV by which such a contact's cells usually scatter", "chemical_potentials_against_the_elements_eV": {"In": -0.37, "Al": -0.85, "As": -0.37, "Cd": 0.0}, "cells": [{"contact_face": "(10-10)", "contact_strains_percent": [5.1, 2.1], "area_angstrom2": 73.6, "formula": "Al18As41Cd47In21", "electron_barrier_eV": 0.84, "hole_barrier_eV": 0.52, "interface_energy_J_per_m2": 0.47, "rough_electron_barriers_at_the_semiconductors_upper_and_lower_faces_from_the_field_in_its_middle_eV": [0.69, 0.98], "k_mesh": [4, 2, 1], "largest_force_eV_per_angstrom": 0.08, "relaxation_settled": true, "thickest_mixed_layer_angstrom": 0.1, "contact_atoms": 47, "contact_atoms_over_3.6_angstrom_from_the_semiconductors": 31, "structure_from_the_learned_potential": {"lattice_angstrom": [[0.0, 5.901, 0.0], [-12.467, 0.0, 0.0], [1.003, 2.721, 42.69]], "species": ["Cd", "Cd", "Cd", "Cd", "Cd", "Cd", "Cd", "Cd", "As", "Cd", "As", "Cd", "Cd", "In", "As", "As", "As", "In", "In", "As", "Al", "Al", "Al", "As", "As", "As", "As", "As", "In", "In", "In", "Al", "Al", "Al", "As", "As", "As", "As", "As", "As", "In", "In", "In", "Al", "As", "Al", "As", "Al", "As", "As", "As", "As", "In", "In", "In", "Al", "As", "Al", "As", "Al", "As", "As", "As", "As", "In", "In", "In", "Al", "As", "Al", "As", "Al", "As", "As", "As", "As", "In", "In", "In", "Al", "Al", "Al", "As", "As", "As", "As", "As", "As", "In", "In", "In", "Cd", "Cd", "Cd", "Cd", "Cd", "Cd", "Cd", "Cd", "Cd", "Cd", "Cd", "Cd", "Cd", "Cd", "Cd", "Cd", "Cd", "Cd", "Cd", "Cd", "Cd", "Cd", "Cd", "Cd", "Cd", "Cd", "Cd", "Cd", "Cd", "Cd", "Cd", "Cd", "Cd", "Cd", "Cd", "Cd"], "cartesian_positions_angstrom": [[-8.276, 5.325, -18.508], [-5.287, 6.111, -18.35], [-11.246, 0.254, -18.258], [-2.023, 5.215, -17.986], [-4.94, 3.536, -17.206], [-11.766, 3.616, -17.106], [-8.313, 2.987, -16.863], [-2.109, 2.299, -16.759], [-10.478, 1.703, -15.747], [-8.308, 5.834, -15.693], [-6.158, 1.688, -15.722], [-3.906, 5.996, -15.62], [-0.372, 0.247, -15.504], [-2.057, 2.806, -13.79], [-4.06, 4.514, -13.468], [-0.072, 4.533, -13.461], [-8.302, 4.552, -13.414], [-6.194, 3.009, -13.434], [-10.412, 3.014, -13.439], [-2.072, 1.372, -11.533], [-4.102, 5.88, -11.42], [-0.042, 5.88, -11.408], [-8.308, 5.919, -11.381], [-10.414, 1.324, -11.432], [-6.199, 1.319, -11.431], [-4.145, 4.557, -9.338], [-8.306, 4.542, -9.328], [-0.002, 4.555, -9.33], [-2.076, 2.948, -9.414], [-6.218, 2.944, -9.36], [-10.396, 2.946, -9.358], [-4.149, 5.905, -7.268], [-8.31, 5.9, -7.267], [-0.004, 5.906, -7.265], [-2.076, 1.36, -7.301], [-6.231, 1.346, -7.271], [-10.387, 1.345, -7.271], [-8.311, 4.554, -5.194], [-4.156, 4.554, -5.194], [0.0, 4.554, -5.194], [-10.389, 2.951, -5.194], [-6.233, 2.951, -5.194], [-2.078, 2.951, -5.194], [-8.311, 0.0, -3.117], [-10.389, 1.348, -3.117], [-4.156, 0.0, -3.117], [-6.233, 1.348, -3.117], [0.0, 0.0, -3.117], [-2.078, 1.348, -3.117], [-8.311, 4.554, -1.039], [-4.156, 4.554, -1.039], [0.0, 4.554, -1.039], [-10.389, 2.951, -1.039], [-6.233, 2.951, -1.039], [-2.078, 2.951, -1.039], [-8.311, 0.0, 1.039], [-10.389, 1.348, 1.039], [-4.156, 0.0, 1.039], [-6.233, 1.348, 1.039], [0.0, 0.0, 1.039], [-2.078, 1.348, 1.039], [-8.311, 4.554, 3.117], [-4.156, 4.554, 3.117], [0.0, 4.554, 3.117], [-10.389, 2.951, 3.117], [-6.233, 2.951, 3.117], [-2.078, 2.951, 3.117], [-8.311, 0.0, 5.194], [-10.389, 1.348, 5.194], [-4.156, 0.0, 5.194], [-6.233, 1.348, 5.194], [0.0, 0.0, 5.194], [-2.078, 1.348, 5.194], [-12.476, 4.529, 7.236], [-8.305, 4.53, 7.238], [-4.158, 4.542, 7.263], [-2.088, 2.932, 7.302], [-6.23, 2.932, 7.301], [-10.391, 2.93, 7.306], [-0.02, 5.87, 9.28], [-8.3, 5.868, 9.285], [-4.158, 5.886, 9.316], [-10.393, 1.284, 9.386], [-6.225, 1.341, 9.424], [-2.093, 1.343, 9.427], [-8.317, 4.452, 11.278], [-12.474, 4.453, 11.268], [-4.159, 4.603, 11.438], [-10.398, 2.811, 11.524], [-6.219, 2.838, 11.632], [-2.1, 2.838, 11.638], [-2.59, 5.991, 13.3], [-5.71, 6.015, 13.291], [-11.945, 5.887, 13.374], [-8.844, 5.892, 13.384], [-4.147, 2.558, 14.345], [-1.034, 2.413, 14.363], [-7.28, 2.409, 14.363], [-10.399, 2.372, 14.334], [-1.12, 5.208, 15.769], [-4.143, 5.403, 15.787], [-7.189, 5.224, 15.747], [-10.419, 5.204, 15.774], [-11.955, 2.49, 16.836], [-2.599, 2.496, 16.884], [-5.68, 2.608, 16.871], [-8.865, 2.595, 16.812], [-11.976, 5.527, 18.247], [-2.601, 5.501, 18.311], [-5.701, 5.647, 18.266], [-8.836, 5.653, 18.19], [-1.019, 2.35, 19.372], [-4.088, 2.798, 19.392], [-7.324, 2.509, 19.275], [-10.464, 2.769, 19.357], [-1.022, 5.196, 20.754], [-4.164, 5.721, 20.801], [-7.312, 5.375, 20.677], [-10.402, 5.69, 20.729], [-2.502, 2.205, 21.974], [-5.726, 2.444, 21.745], [-8.896, 2.489, 21.785], [-12.005, 2.235, 21.995], [-2.527, 5.084, 23.233], [-5.819, 5.262, 23.196], [-8.836, 5.373, 23.205], [-11.976, 5.105, 23.237]]}, "structure_relaxed_in_r2scan": {"lattice_angstrom": [[0.0, 5.901, 0.0], [-12.467, 0.0, 0.0], [1.386, 2.852, 43.108]], "species": ["Cd", "Cd", "Cd", "Cd", "Cd", "Cd", "Cd", "Cd", "As", "Cd", "As", "Cd", "Cd", "In", "As", "As", "As", "In", "In", "As", "Al", "Al", "Al", "As", "As", "As", "As", "As", "In", "In", "In", "Al", "Al", "Al", "As", "As", "As", "As", "As", "As", "In", "In", "In", "Al", "As", "Al", "As", "Al", "As", "As", "As", "As", "In", "In", "In", "Al", "As", "Al", "As", "Al", "As", "As", "As", "As", "In", "In", "In", "Al", "As", "Al", "As", "Al", "As", "As", "As", "As", "In", "In", "In", "Al", "Al", "Al", "As", "As", "As", "As", "As", "As", "In", "In", "In", "Cd", "Cd", "Cd", "Cd", "Cd", "Cd", "Cd", "Cd", "Cd", "Cd", "Cd", "Cd", "Cd", "Cd", "Cd", "Cd", "Cd", "Cd", "Cd", "Cd", "Cd", "Cd", "Cd", "Cd", "Cd", "Cd", "Cd", "Cd", "Cd", "Cd", "Cd", "Cd", "Cd", "Cd", "Cd", "Cd"], "cartesian_positions_angstrom": [[-8.423, 5.557, -18.555], [-5.316, 6.033, -18.504], [-11.532, 0.009, -18.559], [-2.084, 5.169, -17.893], [-5.207, 3.502, -17.31], [-11.825, 3.33, -17.282], [-8.331, 3.026, -17.103], [-2.134, 2.168, -16.652], [-10.335, 1.836, -15.677], [-8.301, 5.813, -15.704], [-6.179, 1.665, -15.702], [-3.998, 5.929, -15.67], [0.364, -0.141, -15.646], [-2.087, 2.856, -13.786], [-4.089, 4.546, -13.455], [-0.051, 4.522, -13.413], [-8.28, 4.596, -13.387], [-6.206, 3.012, -13.448], [-10.365, 3.045, -13.366], [-2.064, 1.398, -11.536], [-4.103, 5.913, -11.414], [-0.025, 5.921, -11.397], [-8.278, 5.944, -11.361], [-10.388, 1.335, -11.396], [-6.188, 1.357, -11.413], [-4.136, 4.575, -9.336], [-8.298, 4.556, -9.317], [-0.0, 4.568, -9.33], [-2.072, 2.967, -9.416], [-6.208, 2.971, -9.348], [-10.388, 2.969, -9.342], [-4.141, 5.915, -7.265], [-8.304, 5.912, -7.259], [-0.004, 5.914, -7.264], [-2.072, 1.376, -7.303], [-6.223, 1.357, -7.272], [-10.387, 1.355, -7.268], [-8.311, 4.554, -5.194], [-4.156, 4.554, -5.194], [0.0, 4.554, -5.194], [-10.389, 2.951, -5.194], [-6.233, 2.951, -5.194], [-2.078, 2.951, -5.194], [-8.311, 0.0, -3.117], [-10.389, 1.348, -3.117], [-4.156, 0.0, -3.117], [-6.233, 1.348, -3.117], [0.0, 0.0, -3.117], [-2.078, 1.348, -3.117], [-8.311, 4.554, -1.039], [-4.156, 4.554, -1.039], [0.0, 4.554, -1.039], [-10.389, 2.951, -1.039], [-6.233, 2.951, -1.039], [-2.078, 2.951, -1.039], [-8.311, 0.0, 1.039], [-10.389, 1.348, 1.039], [-4.156, 0.0, 1.039], [-6.233, 1.348, 1.039], [0.0, 0.0, 1.039], [-2.078, 1.348, 1.039], [-8.311, 4.554, 3.117], [-4.156, 4.554, 3.117], [0.0, 4.554, 3.117], [-10.389, 2.951, 3.117], [-6.233, 2.951, 3.117], [-2.078, 2.951, 3.117], [-8.311, 0.0, 5.194], [-10.389, 1.348, 5.194], [-4.156, 0.0, 5.194], [-6.233, 1.348, 5.194], [0.0, 0.0, 5.194], [-2.078, 1.348, 5.194], [-12.491, 4.52, 7.222], [-8.316, 4.517, 7.218], [-4.167, 4.541, 7.254], [-2.102, 2.932, 7.292], [-6.236, 2.934, 7.288], [-10.405, 2.934, 7.293], [-0.045, 5.856, 9.272], [-8.32, 5.859, 9.262], [-4.181, 5.884, 9.312], [-10.417, 1.268, 9.338], [-6.25, 1.341, 9.386], [-2.112, 1.344, 9.4], [-8.358, 4.445, 11.243], [-12.492, 4.452, 11.266], [-4.193, 4.608, 11.431], [-10.425, 2.812, 11.462], [-6.262, 2.834, 11.594], [-2.122, 2.839, 11.612], [-2.62, 6.042, 13.29], [-5.72, 6.067, 13.261], [-11.999, 5.936, 13.357], [-8.815, 5.904, 13.356], [-4.143, 2.544, 14.385], [-1.005, 2.404, 14.364], [-7.301, 2.39, 14.329], [-10.39, 2.319, 14.3], [-1.143, 5.151, 15.788], [-4.147, 5.485, 15.828], [-7.171, 5.174, 15.725], [-10.432, 5.235, 15.764], [-11.895, 2.54, 16.908], [-2.53, 2.511, 16.95], [-5.708, 2.641, 16.89], [-8.855, 2.644, 16.843], [-11.963, 5.524, 18.335], [-2.598, 5.414, 18.445], [-5.724, 5.546, 18.345], [-8.834, 5.586, 18.24], [-0.938, 2.388, 19.472], [-4.122, 2.711, 19.398], [-7.31, 2.445, 19.343], [-10.379, 2.896, 19.533], [-0.947, 5.337, 20.922], [-4.21, 5.641, 20.897], [-7.347, 5.398, 20.806], [-10.387, 5.796, 20.924], [-2.534, 2.246, 22.018], [-5.639, 2.352, 21.91], [-8.721, 2.327, 21.969], [-12.029, 2.329, 22.209], [-2.504, 5.234, 23.408], [-5.749, 5.175, 23.375], [-8.765, 5.272, 23.436], [-11.996, 5.182, 23.554]]}}, {"contact_face": "(10-10)", "contact_strains_percent": [2.1, -6.6], "area_angstrom2": 49.0, "formula": "Al12As26Cd31In12", "electron_barrier_eV": 0.63, "hole_barrier_eV": 0.73, "interface_energy_J_per_m2": 0.42, "k_mesh": [4, 4, 1], "largest_force_eV_per_angstrom": 0.082, "relaxation_settled": true, "thickest_mixed_layer_angstrom": 0.0, "contact_atoms": 31, "contact_atoms_over_3.6_angstrom_from_the_semiconductors": 21, "structure_from_the_learned_potential": {"lattice_angstrom": [[0.0, 5.901, 0.0], [-8.311, 0.0, 0.0], [0.591, -2.86, 40.315]], "species": ["Cd", "Cd", "Cd", "Cd", "Cd", "Cd", "Cd", "Cd", "In", "In", "As", "As", "As", "As", "Al", "Al", "As", "As", "In", "In", "Al", "Al", "As", "As", "As", "As", "In", "In", "Al", "As", "Al", "As", "As", "As", "In", "In", "Al", "As", "Al", "As", "As", "As", "In", "In", "Al", "As", "Al", "As", "As", "As", "In", "In", "Al", "Al", "As", "As", "As", "As", "Cd", "Cd", "Cd", "Cd", "Cd", "Cd", "Cd", "Cd", "Cd", "Cd", "Cd", "Cd", "Cd", "Cd", "Cd", "Cd", "Cd", "Cd", "Cd", "Cd", "Cd", "Cd", "Cd"], "cartesian_positions_angstrom": [[-3.056, 4.57, -17.673], [-5.837, 5.173, -17.808], [-0.243, 4.884, -17.128], [-4.058, 1.419, -16.72], [-6.759, 2.479, -16.577], [-1.299, 2.218, -16.541], [-2.134, 5.792, -14.974], [-6.245, 5.878, -14.951], [-2.063, 2.766, -13.697], [-6.246, 2.789, -13.699], [0.003, 4.624, -13.517], [-4.155, 4.563, -13.541], [-2.076, 1.334, -11.459], [-6.221, 1.336, -11.47], [0.005, 5.881, -11.397], [-4.147, 5.853, -11.421], [0.006, 4.548, -9.331], [-4.151, 4.555, -9.333], [-2.078, 2.954, -9.367], [-6.226, 2.953, -9.37], [-8.309, 5.904, -7.262], [-4.154, 5.907, -7.262], [-2.075, 1.349, -7.284], [-6.232, 1.35, -7.285], [-4.156, 4.554, -5.194], [0.0, 4.554, -5.194], [-6.233, 2.951, -5.194], [-2.078, 2.951, -5.194], [-4.156, 0.0, -3.117], [-6.233, 1.348, -3.117], [0.0, 0.0, -3.117], [-2.078, 1.348, -3.117], [-4.156, 4.554, -1.039], [0.0, 4.554, -1.039], [-6.233, 2.951, -1.039], [-2.078, 2.951, -1.039], [-4.156, 0.0, 1.039], [-6.233, 1.348, 1.039], [0.0, 0.0, 1.039], [-2.078, 1.348, 1.039], [-4.156, 4.554, 3.117], [0.0, 4.554, 3.117], [-6.233, 2.951, 3.117], [-2.078, 2.951, 3.117], [-4.156, 0.0, 5.194], [-6.233, 1.348, 5.194], [0.0, 0.0, 5.194], [-2.078, 1.348, 5.194], [-0.012, 4.522, 7.242], [-4.141, 4.553, 7.255], [-6.22, 2.957, 7.285], [-2.09, 2.927, 7.302], [-4.103, 5.893, 9.319], [-0.04, 5.922, 9.251], [-6.236, 1.306, 9.384], [-2.073, 1.385, 9.429], [-4.086, 4.451, 11.333], [-0.101, 4.719, 11.418], [-6.308, 3.028, 11.421], [-2.007, 2.774, 11.643], [-6.161, 6.096, 12.135], [-3.653, -0.283, 13.667], [-0.691, 0.546, 13.442], [-5.851, 1.975, 14.32], [-2.864, 2.366, 14.489], [-0.07, 3.352, 14.106], [-1.808, 5.099, 15.91], [-4.68, 4.112, 15.978], [-7.214, 5.576, 15.777], [-2.255, 2.153, 17.349], [-5.04, 1.246, 17.137], [-7.755, 2.562, 17.023], [-3.232, 5.155, 18.469], [-6.061, 4.388, 18.587], [-0.363, 5.663, 18.503], [-3.868, 2.425, 19.862], [-6.631, 1.491, 19.882], [-1.015, 2.374, 20.032], [-4.746, 5.449, 21.094], [-7.439, 4.295, 21.282], [-1.871, 5.14, 21.031]]}, "structure_relaxed_in_r2scan": {"lattice_angstrom": [[0.0, 5.901, 0.0], [-8.311, 0.0, 0.0], [0.709, -2.94, 40.368]], "species": ["Cd", "Cd", "Cd", "Cd", "Cd", "Cd", "Cd", "Cd", "In", "In", "As", "As", "As", "As", "Al", "Al", "As", "As", "In", "In", "Al", "Al", "As", "As", "As", "As", "In", "In", "Al", "As", "Al", "As", "As", "As", "In", "In", "Al", "As", "Al", "As", "As", "As", "In", "In", "Al", "As", "Al", "As", "As", "As", "In", "In", "Al", "Al", "As", "As", "As", "As", "Cd", "Cd", "Cd", "Cd", "Cd", "Cd", "Cd", "Cd", "Cd", "Cd", "Cd", "Cd", "Cd", "Cd", "Cd", "Cd", "Cd", "Cd", "Cd", "Cd", "Cd", "Cd", "Cd"], "cartesian_positions_angstrom": [[-3.157, 4.472, -17.714], [-5.939, 5.103, -17.824], [-0.345, 4.889, -17.175], [-4.093, 1.318, -17.004], [-6.8, 2.431, -16.566], [-1.36, 2.188, -16.555], [-2.182, 5.817, -14.988], [-6.145, 5.89, -14.961], [-1.965, 2.793, -13.698], [-6.25, 2.818, -13.672], [0.043, 4.669, -13.518], [-4.11, 4.557, -13.504], [-2.055, 1.35, -11.448], [-6.199, 1.348, -11.445], [0.026, 5.888, -11.385], [-4.124, 5.864, -11.409], [0.013, 4.545, -9.319], [-4.142, 4.558, -9.318], [-2.072, 2.957, -9.37], [-6.213, 2.959, -9.367], [-8.305, 5.907, -7.261], [-4.149, 5.912, -7.258], [-2.071, 1.357, -7.281], [-6.228, 1.356, -7.28], [-4.156, 4.554, -5.194], [0.0, 4.554, -5.194], [-6.233, 2.951, -5.194], [-2.078, 2.951, -5.194], [-4.156, 0.0, -3.117], [-6.233, 1.348, -3.117], [0.0, 0.0, -3.117], [-2.078, 1.348, -3.117], [-4.156, 4.554, -1.039], [0.0, 4.554, -1.039], [-6.233, 2.951, -1.039], [-2.078, 2.951, -1.039], [-4.156, 0.0, 1.039], [-6.233, 1.348, 1.039], [0.0, 0.0, 1.039], [-2.078, 1.348, 1.039], [-4.156, 4.554, 3.117], [0.0, 4.554, 3.117], [-6.233, 2.951, 3.117], [-2.078, 2.951, 3.117], [-4.156, 0.0, 5.194], [-6.233, 1.348, 5.194], [0.0, 0.0, 5.194], [-2.078, 1.348, 5.194], [-0.016, 4.517, 7.233], [-4.16, 4.55, 7.247], [-6.23, 2.953, 7.29], [-2.102, 2.938, 7.296], [-4.132, 5.884, 9.32], [-0.064, 5.908, 9.254], [-6.262, 1.304, 9.373], [-2.095, 1.37, 9.388], [-4.124, 4.448, 11.313], [-0.164, 4.708, 11.41], [-6.356, 3.036, 11.396], [-2.057, 2.758, 11.605], [-6.21, 6.074, 12.169], [-3.665, -0.27, 13.66], [-0.71, 0.527, 13.475], [-5.864, 1.962, 14.339], [-2.914, 2.392, 14.438], [-0.024, 3.329, 14.061], [-1.743, 4.951, 15.94], [-4.641, 4.136, 16.017], [-7.198, 5.535, 15.826], [-2.293, 2.144, 17.351], [-5.055, 1.259, 17.214], [-7.772, 2.637, 17.172], [-3.19, 5.19, 18.458], [-6.028, 4.424, 18.629], [-0.314, 5.781, 18.464], [-3.872, 2.536, 19.886], [-6.628, 1.517, 19.931], [-1.05, 2.294, 20.119], [-4.711, 5.498, 21.027], [-7.376, 4.223, 21.248], [-1.757, 5.144, 20.96]]}}, {"contact_face": "(10-10)", "contact_strains_percent": [0.7, -5.2], "area_angstrom2": 98.1, "formula": "Al24As52Cd55In26", "electron_barrier_eV": 0.76, "hole_barrier_eV": 0.6, "interface_energy_J_per_m2": 0.5, "k_mesh": [4, 2, 1], "largest_force_eV_per_angstrom": 0.06, "relaxation_settled": true, "thickest_mixed_layer_angstrom": 0.5, "contact_atoms": 55, "contact_atoms_over_3.6_angstrom_from_the_semiconductors": 36, "structure_from_the_learned_potential": {"lattice_angstrom": [[-8.311, 0.0, 0.0], [-4.156, -11.803, 0.0], [-5.193, -3.428, 39.507]], "species": ["Cd", "Cd", "Cd", "Cd", "Cd", "Cd", "Cd", "Cd", "Cd", "Cd", "Cd", "Cd", "Cd", "Cd", "In", "As", "Cd", "As", "In", "As", "In", "As", "As", "Al", "Al", "As", "Al", "As", "As", "Al", "As", "As", "As", "In", "As", "In", "In", "In", "Al", "Al", "Al", "Al", "As", "As", "As", "As", "As", "As", "As", "As", "In", "In", "In", "In", "Al", "As", "Al", "As", "Al", "As", "Al", "As", "As", "As", "As", "As", "In", "In", "In", "In", "Al", "As", "Al", "As", "Al", "As", "Al", "As", "As", "As", "As", "As", "In", "In", "In", "In", "Al", "As", "Al", "As", "Al", "As", "Al", "As", "As", "As", "As", "As", "In", "In", "In", "In", "Al", "Al", "Al", "Al", "As", "As", "As", "As", "As", "As", "Cd", "As", "As", "In", "In", "In", "Cd", "Cd", "Cd", "Cd", "Cd", "Cd", "Cd", "Cd", "Cd", "Cd", "Cd", "Cd", "Cd", "Cd", "Cd", "Cd", "Cd", "Cd", "Cd", "Cd", "Cd", "Cd", "Cd", "Cd", "Cd", "Cd", "Cd", "Cd", "Cd", "Cd", "Cd", "Cd", "Cd", "Cd", "Cd", "Cd", "Cd", "Cd", "Cd"], "cartesian_positions_angstrom": [[-6.612, -1.115, -17.25], [-3.393, -6.105, -17.234], [-1.23, -0.946, -17.392], [-8.96, -7.257, -16.645], [-5.168, -3.721, -16.861], [-6.675, -10.014, -16.454], [-9.64, -10.206, -16.34], [-2.403, -3.473, -16.394], [-3.998, -8.789, -16.268], [-7.916, -3.686, -16.086], [-3.876, -0.821, -16.1], [-6.182, -5.895, -14.949], [-12.369, -11.404, -15.181], [-10.349, -5.662, -14.549], [-6.238, -3.018, -13.599], [-4.126, -7.092, -13.536], [-6.134, -9.012, -13.768], [-8.284, -7.241, -13.588], [-10.407, -8.99, -13.694], [-4.189, -1.385, -13.501], [-2.06, -2.888, -13.479], [-8.27, -1.36, -13.283], [-6.23, -10.444, -11.564], [-4.148, 0.006, -11.451], [-8.299, -5.96, -11.431], [-6.234, -4.588, -11.462], [-4.142, -5.913, -11.367], [-2.049, -4.574, -11.418], [-10.391, -10.439, -11.472], [-8.322, 0.028, -11.294], [-4.153, -1.331, -9.364], [-4.164, -7.276, -9.325], [-8.292, -7.258, -9.341], [-6.24, -8.888, -9.43], [-8.301, -1.341, -9.27], [-6.228, -2.946, -9.376], [-10.374, -8.841, -9.37], [-2.073, -2.933, -9.338], [-4.154, 0.001, -7.272], [-4.158, -5.908, -7.266], [-8.305, -5.902, -7.27], [-8.31, 0.025, -7.234], [-6.236, -10.444, -7.296], [-6.228, -4.55, -7.287], [-2.079, -4.561, -7.275], [-10.382, -10.446, -7.284], [-8.311, -7.249, -5.194], [-4.156, -7.249, -5.194], [-4.156, -1.348, -5.194], [-8.311, -1.348, -5.194], [-10.389, -8.852, -5.194], [-6.233, -8.852, -5.194], [-6.233, -2.951, -5.194], [-2.078, -2.951, -5.194], [-8.311, -5.901, -3.117], [-10.389, -10.455, -3.117], [-4.156, -5.901, -3.117], [-6.233, -10.455, -3.117], [-4.156, 0.0, -3.117], [-6.233, -4.554, -3.117], [0.0, 0.0, -3.117], [-2.078, -4.554, -3.117], [-8.311, -7.249, -1.039], [-4.156, -7.249, -1.039], [-4.156, -1.348, -1.039], [-8.311, -1.348, -1.039], [-10.389, -8.852, -1.039], [-6.233, -8.852, -1.039], [-6.233, -2.951, -1.039], [-2.078, -2.951, -1.039], [-8.311, -5.901, 1.039], [-10.389, -10.455, 1.039], [-4.156, -5.901, 1.039], [-6.233, -10.455, 1.039], [-4.156, 0.0, 1.039], [-6.233, -4.554, 1.039], [0.0, 0.0, 1.039], [-2.078, -4.554, 1.039], [-8.311, -7.249, 3.117], [-4.156, -7.249, 3.117], [-4.156, -1.348, 3.117], [-8.311, -1.348, 3.117], [-10.389, -8.852, 3.117], [-6.233, -8.852, 3.117], [-6.233, -2.951, 3.117], [-2.078, -2.951, 3.117], [-8.311, -5.901, 5.194], [-10.389, -10.455, 5.194], [-4.156, -5.901, 5.194], [-6.233, -10.455, 5.194], [-4.156, 0.0, 5.194], [-6.233, -4.554, 5.194], [0.0, 0.0, 5.194], [-2.078, -4.554, 5.194], [-8.304, -7.291, 7.2], [-4.148, -1.349, 7.248], [-4.186, -7.256, 7.27], [-8.303, -1.34, 7.288], [-10.417, -8.839, 7.269], [-6.222, -2.948, 7.285], [-2.07, -2.954, 7.297], [-6.233, -8.9, 7.325], [-8.264, -5.925, 9.211], [-4.212, -0.001, 9.301], [-8.321, 0.02, 9.363], [-4.164, -5.972, 9.373], [-10.406, -10.412, 9.365], [-6.214, -4.564, 9.374], [-2.078, -4.63, 9.412], [-6.267, -10.464, 9.457], [-8.182, -7.212, 11.284], [-4.32, -1.334, 11.337], [-2.133, -2.672, 11.235], [-4.128, -7.324, 11.5], [-8.294, -1.286, 11.435], [-10.302, -8.931, 11.562], [-6.324, -3.011, 11.527], [-6.2, -9.07, 11.738], [-10.022, -5.471, 12.22], [-6.748, -5.563, 13.011], [-9.28, -11.35, 13.06], [-0.544, -0.322, 13.813], [-3.771, -6.428, 14.08], [-5.198, -3.43, 14.367], [-6.77, -10.133, 14.313], [-9.584, -8.882, 14.452], [-8.016, -3.037, 14.953], [-2.37, -3.661, 14.37], [-3.45, -1.033, 14.986], [-4.051, -9.55, 15.214], [-8.845, -6.015, 15.137], [-6.222, -7.363, 15.259], [-6.481, -0.431, 15.548], [-6.103, -11.34, 17.17], [-4.114, -5.377, 16.784], [-8.558, -1.738, 17.706], [-7.995, -9.132, 16.961], [-10.62, -7.723, 16.975], [-6.152, -3.261, 17.221], [-3.122, -2.521, 17.55], [-5.043, -8.364, 18.047], [-9.501, -4.696, 17.653], [-4.86, -0.202, 17.957], [-11.592, -10.68, 18.046], [-7.011, -6.181, 17.848], [-0.745, -0.332, 20.515], [-3.072, -6.532, 19.76], [-6.935, -2.366, 20.07], [-6.892, -10.092, 19.811], [-9.415, -8.65, 19.533], [-4.803, -4.26, 19.587], [-1.638, -3.222, 20.264], [-3.872, -9.227, 21.217], [-8.519, -5.746, 20.363], [-3.737, -1.256, 20.475], [-10.283, -11.361, 20.687], [-5.985, -7.211, 20.606]]}, "structure_relaxed_in_r2scan": {"lattice_angstrom": [[-8.311, 0.0, 0.0], [-4.156, -11.803, 0.0], [-5.081, -3.399, 39.62]], "species": ["Cd", "Cd", "Cd", "Cd", "Cd", "Cd", "Cd", "Cd", "Cd", "Cd", "Cd", "Cd", "Cd", "Cd", "In", "As", "Cd", "As", "In", "As", "In", "As", "As", "Al", "Al", "As", "Al", "As", "As", "Al", "As", "As", "As", "In", "As", "In", "In", "In", "Al", "Al", "Al", "Al", "As", "As", "As", "As", "As", "As", "As", "As", "In", "In", "In", "In", "Al", "As", "Al", "As", "Al", "As", "Al", "As", "As", "As", "As", "As", "In", "In", "In", "In", "Al", "As", "Al", "As", "Al", "As", "Al", "As", "As", "As", "As", "As", "In", "In", "In", "In", "Al", "As", "Al", "As", "Al", "As", "Al", "As", "As", "As", "As", "As", "In", "In", "In", "In", "Al", "Al", "Al", "Al", "As", "As", "As", "As", "As", "As", "Cd", "As", "As", "In", "In", "In", "Cd", "Cd", "Cd", "Cd", "Cd", "Cd", "Cd", "Cd", "Cd", "Cd", "Cd", "Cd", "Cd", "Cd", "Cd", "Cd", "Cd", "Cd", "Cd", "Cd", "Cd", "Cd", "Cd", "Cd", "Cd", "Cd", "Cd", "Cd", "Cd", "Cd", "Cd", "Cd", "Cd", "Cd", "Cd", "Cd", "Cd", "Cd", "Cd"], "cartesian_positions_angstrom": [[-6.642, -1.113, -17.269], [-3.413, -6.108, -17.299], [-1.281, -0.995, -17.417], [-9.04, -7.298, -16.713], [-5.179, -3.758, -17.012], [-6.719, -9.998, -16.418], [-9.712, -10.218, -16.375], [-2.434, -3.45, -16.391], [-4.057, -8.735, -16.272], [-7.907, -3.64, -16.139], [-3.93, -0.813, -16.081], [-6.157, -5.826, -14.939], [-12.419, -11.409, -15.242], [-10.304, -5.668, -14.64], [-6.24, -3.035, -13.586], [-4.072, -7.081, -13.559], [-6.081, -8.993, -13.75], [-8.243, -7.199, -13.572], [-10.328, -8.992, -13.714], [-4.18, -1.416, -13.484], [-2.052, -2.921, -13.444], [-8.27, -1.362, -13.314], [-6.221, -10.445, -11.554], [-4.139, -0.005, -11.449], [-8.278, -5.96, -11.411], [-6.223, -4.579, -11.426], [-4.131, -5.917, -11.377], [-2.033, -4.579, -11.379], [-10.376, -10.439, -11.477], [-8.309, 0.019, -11.317], [-4.147, -1.331, -9.352], [-4.16, -7.276, -9.328], [-8.287, -7.268, -9.326], [-6.234, -8.89, -9.432], [-8.292, -1.342, -9.275], [-6.217, -2.939, -9.368], [-10.372, -8.841, -9.384], [-2.065, -2.923, -9.333], [-4.149, 0.008, -7.269], [-4.156, -5.906, -7.269], [-8.302, -5.9, -7.268], [-8.306, 0.025, -7.239], [-6.231, -10.438, -7.294], [-6.227, -4.545, -7.284], [-2.076, -4.554, -7.274], [-10.38, -10.438, -7.289], [-8.311, -7.249, -5.194], [-4.156, -7.249, -5.194], [-4.156, -1.348, -5.194], [-8.311, -1.348, -5.194], [-10.389, -8.852, -5.194], [-6.233, -8.852, -5.194], [-6.233, -2.951, -5.194], [-2.078, -2.951, -5.194], [-8.311, -5.901, -3.117], [-10.389, -10.455, -3.117], [-4.156, -5.901, -3.117], [-6.233, -10.455, -3.117], [-4.156, 0.0, -3.117], [-6.233, -4.554, -3.117], [0.0, 0.0, -3.117], [-2.078, -4.554, -3.117], [-8.311, -7.249, -1.039], [-4.156, -7.249, -1.039], [-4.156, -1.348, -1.039], [-8.311, -1.348, -1.039], [-10.389, -8.852, -1.039], [-6.233, -8.852, -1.039], [-6.233, -2.951, -1.039], [-2.078, -2.951, -1.039], [-8.311, -5.901, 1.039], [-10.389, -10.455, 1.039], [-4.156, -5.901, 1.039], [-6.233, -10.455, 1.039], [-4.156, 0.0, 1.039], [-6.233, -4.554, 1.039], [0.0, 0.0, 1.039], [-2.078, -4.554, 1.039], [-8.311, -7.249, 3.117], [-4.156, -7.249, 3.117], [-4.156, -1.348, 3.117], [-8.311, -1.348, 3.117], [-10.389, -8.852, 3.117], [-6.233, -8.852, 3.117], [-6.233, -2.951, 3.117], [-2.078, -2.951, 3.117], [-8.311, -5.901, 5.194], [-10.389, -10.455, 5.194], [-4.156, -5.901, 5.194], [-6.233, -10.455, 5.194], [-4.156, 0.0, 5.194], [-6.233, -4.554, 5.194], [0.0, 0.0, 5.194], [-2.078, -4.554, 5.194], [-8.303, -7.303, 7.191], [-4.149, -1.366, 7.234], [-4.186, -7.269, 7.255], [-8.303, -1.349, 7.28], [-10.415, -8.841, 7.266], [-6.224, -2.954, 7.283], [-2.067, -2.954, 7.293], [-6.233, -8.908, 7.325], [-8.278, -5.934, 9.207], [-4.218, -0.03, 9.297], [-8.328, 0.005, 9.362], [-4.155, -5.982, 9.36], [-10.408, -10.432, 9.334], [-6.216, -4.581, 9.35], [-2.08, -4.616, 9.39], [-6.278, -10.478, 9.439], [-8.209, -7.224, 11.279], [-4.352, -1.348, 11.345], [-2.154, -2.686, 11.273], [-4.126, -7.357, 11.461], [-8.309, -1.303, 11.431], [-10.309, -8.971, 11.541], [-6.344, -3.038, 11.507], [-6.222, -9.091, 11.74], [-10.072, -5.483, 12.188], [-6.805, -5.575, 13.01], [-9.298, -11.339, 13.076], [-0.465, -0.259, 13.802], [-3.86, -6.376, 14.031], [-5.253, -3.481, 14.391], [-6.778, -10.148, 14.335], [-9.567, -8.849, 14.448], [-8.098, -2.98, 15.049], [-2.398, -3.713, 14.329], [-3.464, -1.083, 14.912], [-4.046, -9.524, 15.263], [-8.843, -6.0, 15.142], [-6.244, -7.39, 15.268], [-6.46, -0.534, 15.565], [-6.088, -11.346, 17.121], [-4.126, -5.354, 16.86], [-8.536, -1.678, 17.861], [-8.0, -9.146, 17.016], [-10.593, -7.683, 17.002], [-6.161, -3.231, 17.283], [-3.106, -2.481, 17.531], [-5.05, -8.354, 18.026], [-9.478, -4.628, 17.629], [-4.847, -0.202, 17.983], [-11.548, -10.626, 18.032], [-7.011, -6.159, 17.843], [-0.724, -0.344, 20.598], [-3.04, -6.474, 19.782], [-6.947, -2.4, 20.177], [-6.894, -10.132, 19.768], [-9.376, -8.6, 19.588], [-4.781, -4.213, 19.667], [-1.679, -3.243, 20.272], [-3.84, -9.204, 21.262], [-8.464, -5.688, 20.36], [-3.755, -1.27, 20.519], [-10.258, -11.355, 20.694], [-5.961, -7.2, 20.577]]}}], "notes_on_the_results": {"notes": ["in cell 2 the two interfaces together are rich in the semiconductor's anions, as the search could choose among a face's endings and add atoms; a real contact with fewer to draw on could have another barrier", "the search could add or remove atoms at the chemical potentials given, as if from a reservoir, and the interface energy includes what that gained; had the two crystals been their only source, with pure elements left over or the alloy's proportions shifted, the same cells would give 0.55 J/m², or less if those elements reacted in turn", "in cell 2 the thin contact has sheared, changed its structure or lost its order, as most atoms in its middle have left its crystal's sites, and the interface energy includes what that gained"]}, "run_times": ["structure search with the learned potential PET-MAD, 3 runs (81 to 157 atoms): 457 to 675 s each on 16 vCPUs (AMD EPYC).", "r²SCAN relaxation in our DFT code, 3 runs (81 to 157 atoms): 67 to 343 s each on 16 vCPUs (AMD EPYC).", "r²SCAN single point in our DFT code (127 atoms): 601 s on 16 vCPUs (AMD EPYC).", "r²SCAN single point in our DFT code (81 atoms): 119 s on 16 vCPUs (AMD EPYC).", "r²SCAN single point in our DFT code (157 atoms): 225 s on 60 vCPUs (Intel Xeon)."]}